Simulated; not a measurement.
{"formula": "C19H13ClO2", "space_group": "P2_1", "property": "relaxed structure and formation energy", "method": {"name": "r²SCAN+rVV10", "program": "dft", "known_error": "On molecular and organic crystals with hydrogen in our tests, none with a Hubbard U, it put 14 formation energies 0.1 eV per atom below their measured enthalpies, and made volumes 5% too small, on average. Its competing phases and elements may have used any of our builds. Put on one zero, their energies agreed within 0.13 meV per atom in nine of ten, but about one magnetic run in fifty ended in another state."}, "notes": ["The hull is built from a list of measured and predicted phases of these elements, in the same method. Most of those were relaxed by a learned potential and then loosely by DFT, which in a few left the potential's cell as it was.", "The formation energy leaves out zero-point energy, which matters with so much hydrogen.", "The cohesive energy is relative to free atoms, and not to free molecules.", "An organic compound can lie far above the hull and still keep, since its bonds change only over high barriers.", "The groups are judged by their atoms' distances, and leave out bonds to metals.", "A label such as C1 counts that element's sites, in the structure's order.", "The formation energy is relative to graphite, H₂ molecules, O₂ molecules and Cl₂ molecules.", "Our list of phases has no other structure of this formula, so none was compared.", "In a crystal of molecules, the gap in r²SCAN+rVV10 was typically 35 to 45% narrower than by G₀W₀ in our tests."], "values": {"formation_energy_eV_per_atom": -0.068, "energy_above_hull_meV_per_atom": 237, "cohesive_energy_eV_per_atom": 5.32, "band_gap_eV": 2.75, "gap_is_direct": false, "least_direct_gap_eV": 2.8, "density_g_per_cm3": 1.51, "volume_Å3_per_atom": 9.69, "magnetic_order": "none", "covalent_groups_of_non_metals_per_formula_unit": {"C19H13ClO2": 1}, "dimensions_of_bonding": 0, "is_polar": true, "nearest_neighbours_Å": {"C–H": 1.08, "C–O": 1.22, "C–C": 1.37, "C–Cl": 1.74}, "neighbours": {"C1, C2, C6 and C17": "3 C at 1.38 to 1.48 Å", "C3, C5, C7, C8, C9, C10, C13, C14, C15, C16 and C18": "1 H at 1.08 to 1.09 Å and 2 C at 1.37 to 1.42 Å (C–C–C 119 to 121°)", "C4": "1 O at 1.22 Å and 2 C at 1.48 and 1.50 Å", "C11 and C12": "1 H at 1.08 to 1.09 Å, 1 O at 1.42 to 1.43 Å and 2 C at 1.47 to 1.50 Å", "C19": "2 C at 1.39 Å (122° apart) and 1 Cl at 1.74 Å", "H1, H2, H3, H4, H5, H6, H7, H8, H9, H10, H11, H12 and H13": "1 C at 1.08 to 1.09 Å", "O1": "1 C at 1.22 Å", "O2": "2 C at 1.42 and 1.43 Å (62° apart)", "Cl": "1 C at 1.74 Å"}, "lowest_mixture_of_other_formulas": [{"formula": "C", "share_of_atoms": 0.486}, {"formula": "CH4", "space_group": "I-43m", "share_of_atoms": 0.286, "formation_energy_eV_per_atom": -0.258, "structure_is_from": "the Materials Project"}, {"formula": "(H3O)Cl·2H2O", "space_group": "Cc", "share_of_atoms": 0.157, "formation_energy_eV_per_atom": -1.036, "structure_is_from": "the Materials Project"}, {"formula": "(H3O)Cl", "space_group": "R3m", "share_of_atoms": 0.071, "formation_energy_eV_per_atom": -0.969, "structure_is_from": "the Materials Project"}], "energy_above_that_mixture_meV_per_atom": 237}, "structure": {"cell": {"a": 5.92, "b": 8.123, "c": 14.251, "beta": 98.15}, "sites": [["C", "2a", 0.0164, 0.0049, 0.1429], ["C", "2a", 0.0564, 0.3656, 0.6828], ["C", "2a", 0.0772, 0.6929, 0.4521], ["C", "2a", 0.0514, 0.0959, 0.0561], ["C", "2a", 0.0859, 0.2957, 0.5946], ["C", "2a", 0.1461, 0.8286, 0.2775], ["C", "2a", 0.1853, 0.54, 0.8175], ["C", "2a", 0.1774, 0.8992, 0.1896], ["C", "2a", 0.2207, 0.4715, 0.7332], ["C", "2a", 0.2297, 0.964, 0.7449], ["C", "2a", 0.218, 0.0922, 0.9018], ["C", "2a", 0.2491, 0.0558, 1.0047], ["C", "2a", 0.2771, 0.6565, 0.413], ["C", "2a", 0.3107, 0.7229, 0.3274], ["C", "2a", 0.3213, 0.3636, 0.2021], ["C", "2a", 0.34, 0.8774, 0.6807], ["C", "2a", 0.3406, 1, 0.8355], ["C", "2a", 0.4333, 0.4505, 0.1388], ["C", "2a", 0.4368, 0.3274, 0.2915], ["H", "2a", 0.052, 0.6378, 0.5192], ["H", "2a", 0.0556, 0.0047, 0.7236], ["H", "2a", 0.0528, 0.1432, 0.8729], ["H", "2a", 0.1457, 0.3259, 0.1829], ["H", "2a", 0.2403, 0.3234, 0.5646], ["H", "2a", 0.254, 0.8504, 0.6101], ["H", "2a", 0.3078, 0.6244, 0.8554], ["H", "2a", 0.3318, 0.8686, 0.1605], ["H", "2a", 0.3678, 0.9585, 0.0298], ["H", "2a", 0.3745, 0.4993, 0.7028], ["H", "2a", 0.3441, 0.4806, 0.0692], ["H", "2a", 0.404, 0.5751, 0.4506], ["H", "2a", 0.4636, 0.6943, 0.2968], ["O", "2a", 0.0756, 0.7091, 0.9732], ["O", "2a", 0.3501, 0.1982, 0.9679], ["Cl", "2a", 0.2948, 0.2192, 0.3709]], "relaxed_in": "r²SCAN+rVV10", "before_relaxation": {"source": "a measured one from the Crystallography Open Database", "space_group": "P2_1", "cell": {"a": 6.084, "b": 8.34, "c": 14.593, "beta": 96.85}, "sites": [["C", "2a", 0.0278, 0, 0.138], ["C", "2a", 0.0559, 0.372, 0.6906], ["C", "2a", 0.064, 0.709, 0.4433], ["C", "2a", 0.07, 0.0849, 0.053], ["C", "2a", 0.0882, 0.3081, 0.6033], ["C", "2a", 0.1415, 0.8317, 0.2716], ["C", "2a", 0.1706, 0.5365, 0.823], ["C", "2a", 0.1763, 0.8966, 0.1848], ["C", "2a", 0.2106, 0.4743, 0.741], ["C", "2a", 0.2422, 0.9656, 0.7471], ["C", "2a", 0.2433, 0.0838, 0.9025], ["C", "2a", 0.2566, 0.0364, 0.9997], ["C", "2a", 0.2568, 0.6694, 0.4054], ["C", "2a", 0.2955, 0.7294, 0.3214], ["C", "2a", 0.3332, 0.3497, 0.2109], ["C", "2a", 0.3397, 0.8811, 0.6805], ["C", "2a", 0.3534, 0.992, 0.8341], ["C", "2a", 0.4324, 0.4338, 0.146], ["C", "2a", 0.4487, 0.3227, 0.2968], ["H", "2a", 0.0394, 0.6678, 0.5004], ["H", "2a", 0.0993, 0.0052, 0.7329], ["H", "2a", 0.1067, 0.139, 0.8779], ["H", "2a", 0.1895, 0.3114, 0.1971], ["H", "2a", 0.2159, 0.3343, 0.5774], ["H", "2a", 0.2641, 0.8644, 0.6221], ["H", "2a", 0.2746, 0.6045, 0.8547], ["H", "2a", 0.3032, 0.8684, 0.1588], ["H", "2a", 0.3371, 0.9376, 0.0185], ["H", "2a", 0.342, 0.4993, 0.7176], ["H", "2a", 0.3551, 0.452, 0.0881], ["H", "2a", 0.3602, 0.6016, 0.4375], ["H", "2a", 0.425, 0.7022, 0.2971], ["O", "2a", 0.0422, 0.7006, 0.9739], ["O", "2a", 0.3825, 0.1698, 0.9713], ["Cl", "2a", 0.3231, 0.2156, 0.3789]]}}, "measured": ["Measured at 294 K: a = 6.084 Å, b = 8.340 Å, c = 14.593 Å and β = 96.85° (Acta Crystallographica E, 2006; COD 2208143). The relaxed volume is 7.7% smaller. In the measured cell, the relaxed fractional coordinates put every atom but H within 0.29 Å of its measured place, and every H within 0.40 Å. A measured place of H is often rough, above all where it was found with X-rays, which hardly see H and put it too near the atom that it is bonded to."], "notes_on_the_results": {"notes": ["DFT reaches this structure both by itself and after a learned potential has taken the relaxation's first steps. No distortion of lower symmetry was looked for, except any that an order of spins or orbitals brings, so the crystal may be unstable against one.", "Its volume ends 8% smaller than in the measured structure from which it began. The calculation leaves out thermal and zero-point expansion.", "The strongest bonds, judged by their lengths, form separate C₁₉H₁₃O₂Cl groups, and the shortest contact between those is H–H at 2.38 Å. Between atoms other than H it is C–O at 3.01 Å.", "No moments survive from a start with parallel spins.", "The band gap is indirect, from the zone-boundary point k = (0.5, 0.5, 0) to the zone-boundary point k = (0.5, 0, 0). The least direct gap lies at a point near k = (0.43, 0.33, −0.24). Here k is in the reciprocal axes of the conventional cell."]}, "run_times": {"relaxation_and_ground_state": ["The learned potential PET-MAD, first guess at the structure, which DFT may not use (70 atoms): 38 s on 4 vCPUs (AMD EPYC).", "r²SCAN+rVV10 single point, 2 runs (70 atoms, spin-polarised): 14 s (12 k-points) and 33 s (16 k-points) on 16 vCPUs.", "r²SCAN+rVV10 relaxation, 4 runs (70 atoms): from 18 s (12 k-points, 7 steps) to 58 s (12 k-points, 13 steps) on 16 vCPUs, summing to 2.4 min.", "r²SCAN+rVV10 single point with band energies, 3 runs (70 atoms, 16 k-points): from 16 s (bands at 15 k-points) to 39 s (bands at 53 k-points) on 16 vCPUs, summing to 78 s.", "Together these used 73 vCPU-minutes."]}}